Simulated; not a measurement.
{"formula": "C6H8N2O2S", "space_group": "P-1", "property": "spin–orbit splittings at the band edges", "method": {"name": "r²SCAN with spin–orbit coupling", "program": "dft", "known_error": "In our tests on 11 semiconductors with no atom heavier than tellurium, r²SCAN's split-off energies were typically 5% under the measured ones (in Carrier and Wei, arXiv:cond-mat/0403409), while its gaps are usually too narrow, and its spin splittings have had only one test against measurement (Sakano et al., arXiv:1205.3005)."}, "notes": ["The bands, and so the gap, were made self-consistent with spin–orbit coupling, with no atom moved.", "The crystal has an inversion, which with time reversal keeps every level twofold, so no band's spins are split.", "Coordinates of k are in the reciprocal axes of the conventional cell.", "The remaining notes are on the crystal's structure and ground state.", "In a crystal of molecules, the gap in r²SCAN+rVV10 was typically 35 to 45% narrower than by G₀W₀ in our tests."], "values": {"r²SCAN_gap_without_the_coupling_eV": 2.79, "r²SCAN_gap_with_the_coupling_eV": 2.79, "valence_top_at": "near k = (−0.08, 0.42, 0.17)", "conduction_bottom_at": "zone-boundary point k = (0, 0.5, 0)", "valence_spin_splitting_meV": 0, "valence_spin_splitting_coefficient_α_eV_Å": 0, "conduction_spin_splitting_meV": 0, "conduction_spin_splitting_coefficient_α_eV_Å": 0}, "structure": {"cell": {"a": 6.632, "b": 7.018, "c": 7.996, "alpha": 90.39, "beta": 91.64, "gamma": 104.3}, "sites": [["C", "2i", 0.0288, 0.2695, 0.4343], ["C", "2i", 0.1509, 0.3645, 0.1657], ["C", "2i", 0.2117, 0.2348, 0.0327], ["C", "2i", 0.2202, 0.8126, 0.8154], ["C", "2i", 0.3211, 0.4251, 0.2976], ["C", "2i", 0.3848, 0.9589, 0.7291], ["H", "2i", 0.0975, 0.2063, 0.9293], ["H", "2i", 0.1201, 0.497, 0.1102], ["H", "2i", 0.2253, 0.0958, 0.0863], ["H", "2i", 0.3187, 0.3945, 0.5597], ["H", "2i", 0.3188, 0.0627, 0.6589], ["H", "2i", 0.3619, 0.3117, 0.9848], ["H", "2i", 0.4622, 0.886, 0.6389], ["H", "2i", 0.4971, 0.0352, 0.8244], ["O", "2i", 0.2411, 0.7625, 0.959], ["O", "2i", 0.5014, 0.5135, 0.276], ["N", "2i", 0.0264, 0.7359, 0.7335], ["N", "2i", 0.2384, 0.3584, 0.4468], ["S", "2i", 0.1125, 0.8019, 0.4007]], "relaxed_in": "r²SCAN+rVV10", "starting_structure": "a measured one from the Crystallography Open Database"}, "ground_state": {"method": "r²SCAN+rVV10", "program": "dft", "energy_above_hull_meV_per_atom": 165, "magnetic_order": "none"}, "notes_on_the_results": {"notes": ["Without the coupling, neither edge is a threefold level that lies clear of the other bands, so no split-off energy is given.", "The remaining notes are on the crystal's structure and ground state.", "Its volume ends 7% smaller than in the measured structure from which it began. The calculation leaves out thermal and zero-point expansion."]}, "run_times": {"this_property": ["r²SCAN single point, 2 runs (38 atoms): 4 s (32 k-points) and 8 s (120 k-points) on 16 vCPUs (AMD EPYC).", "r²SCAN single point with band energies (38 atoms, 32 k-points, bands at 105 k-points): 16 s on 16 vCPUs (Intel Xeon).", "r²SCAN single point with band energies (38 atoms, 32 k-points, bands at 22 k-points): 14 s on 4 vCPUs (AMD EPYC 9R45).", "r²SCAN+SOC single point with band energies (38 atoms, 32 k-points, with a search for the band edges over many further k-points): 19 s on 16 vCPUs (Intel Xeon).", "Together these used 13 vCPU-minutes."]}}